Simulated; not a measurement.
{"guest": "H", "face": "Mo(100)", "about": "H on the face and between the atoms under it. That bears on whether it gathers at the face of a growing film of Mo, or is buried in it.", "coverage": "12 H atoms in the cell, or 15.1 on each nm². One goes under the face while the others stay on their sites.", "method": "Plane-wave PAW DFT in VASP 6.6.1, with its usual datasets at 450 eV. rev-vdW-DF2 made the structures, from the proposals of the learned potential PET-MAD. RPBE, BEEF-vdW and r²SCAN+rVV10 are single points on those, with all lengths scaled to each one's own lattice. The face is an ideal one, in a small cell with no other defect, and energies are electronic unless they say otherwise. The slab is Mo56, 9.3 Å thick with its lowest 16 atoms held, in a cell of 0.79 nm² by 22.9 Å. Its k-mesh is 3×3 for structures and 4×4 shifted for energies, which are extrapolated from a Gaussian smearing of 0.2 eV, and have a dipole correction. The slab's runs have no spin, and each state was tested for a magnet from one start in rev-vdW-DF2. Against rev-vdW-DF2's, lengths are +0.9% in RPBE, +0.6% in BEEF-vdW, +0.0% in r²SCAN+rVV10. A depth is measured from the surface that a ball of radius 4 Å traces as it rolls over the film's nuclei. An atom is on the face where that is negative, shallow down to 2.15 Å, and deep from there to 4.3 Å.", "search": "PET-MAD relaxed 64 layers on the lone atom's sites, and DFT 3 of them. The layer is the lowest whose atoms all stay apart and on the face. The atom that goes under is PET-MAD's most weakly bound, among those whose removal moves no other by over 0.9 Å, if there are any. PET-MAD relaxed 480 starts of that atom, on the face and under it, and found 167 minima that leave the other atoms on their sites. DFT relaxed the lowest few of each zone, and also started in up to three shallow holes where PET-MAD has no minimum. A zone's state is the lowest that ended there. Any structure in which whole planes of the film had slid was set aside, even if lower, since these values are for the unfaulted film. PET-MAD then tried 96 bands between near minima, and 48 pushes of the atom. A top is the highest saddle that DFT converged on the lowest route that was found between two states, and was followed down on both sides. A route may begin at any site on the face whose depth is less than −0.8 Å, since moves along the face are taken to be easier. A lower state or route may exist, and a hop this near the face needn't have the bulk's barrier.", "known_errors": ["Our check against measurements, mostly quoted ones, had only lone atoms in pure metals, with no halogen and only two on a lattice site. It added the interstitials' zero-point energies. For the deepest H's energy against the enthalpy of solution in the bulk, in 14 cases (H), rev-vdW-DF2 was off by a mean 0.11 eV (24% of their mean size), and by 21% in the changes between them, which met our mark. The first figure is 42% in RPBE, 52% in BEEF-vdW and 23% in r²SCAN+rVV10. For the face's state against the deepest, beside the enthalpy of segregation, in 15 cases (C, S, Si and H), rev-vdW-DF2 was off by a mean 0.29 eV (23% of their mean size), and by 56% in the changes between them, which missed our mark. The first figure is 25% in RPBE, 25% in BEEF-vdW and 30% in r²SCAN+rVV10. Those on a lattice site were off by 0.70 eV (50%) and 0.75 eV (79%), against measurements that we had marked beforehand as weak.", "For the barriers against measured ones, most of which are of diffusion in the bulk and were set beside the inner hop's, in 15 cases (C, H, N and O), rev-vdW-DF2 was off by a mean 0.24 eV (18% of their mean size), and by 34% in the changes between them, which missed our mark. The first figure is 17% in RPBE, 19% in BEEF-vdW and 19% in r²SCAN+rVV10.", "In random samples, the differences between a case's states and tops moved by a mean 0.01 eV (1% of their mean size) and at most 0.10 eV, in 174 cases, with two more k-points each way in rev-vdW-DF2. Lone atoms' formation energies then moved by a mean 0.01 eV (1% of their mean size) and at most 0.14 eV, in 171 cases. The Bader charges' grid wasn't tested.", "Our DFT code, a second code with its own datasets, differed on the energies between states and tops by a mean 0.02 eV (1% of their mean size) and at most 0.14 eV, in 122 cases, and in r²SCAN+rVV10 by a mean 0.02 eV (1% of their mean size) and at most 0.15 eV, in 122 cases. It didn't repeat the formation energies.", "On lattice sites, a larger slab moved those differences in rev-vdW-DF2 by a mean 0.11 eV (13% of their mean size) and at most 0.53 eV, in 18 cases, and the formation energies by a mean 0.09 eV (5% of their mean size) and at most 0.59 eV, in 20 cases.", "Between the atoms, a larger slab moved those differences in rev-vdW-DF2 by a mean 0.08 eV (4% of their mean size) and at most 0.37 eV, in 9 cases, and the formation energies by a mean 0.05 eV (4% of their mean size) and at most 0.20 eV, in 9 cases.", "With three times the starts, on the same potential, 1 of 119 states and 1 of 15 tops were new or over 0.05 eV lower."], "states": {"on the face": {"mean_formation_energy_eV": {"from": "½ H2, in the gas", "rev-vdW-DF2": -0.62, "RPBE": -0.47, "BEEF-vdW": -0.46, "r²SCAN+rVV10": -0.69, "range": "0.23 eV, 41% of their mean size", "signs": "agree"}, "in_rev-vdW-DF2": {"depth_Å": -1.32, "height_over_the_clean_face's_outermost_atoms_Å": 1.09, "nearest_neighbours_Å": {"Mo": [1.87, 1.89], "H": [2.24, 2.25, 2.26]}, "nearest_other_guest_Å": 2.24, "bader_charge_e": -0.36, "largest_move_of_a_film_atom_Å": 0.29, "strain_energy_of_the_film_without_its_guests_on_the_structures_mesh_eV": 0.9, "wavenumbers_cm-1": "562 1008 1370", "it_and_its_neighbours_Å": "H 0.00 0.00 1.09; Mo 1.12 -1.14 0.12; Mo -1.18 1.06 0.06; H 2.24 -0.04 1.10; H -0.02 -2.25 1.12; H -2.26 -0.04 1.10; H 4.45 -2.22 1.12; H -4.42 4.44 1.10; H 2.16 2.20 1.10; H 2.22 -2.28 1.10; H -4.44 2.15 1.12; H -2.23 -2.30 1.08; H -2.14 2.30 1.12; H -0.07 4.34 1.12"}}, "shallow": {"energy_over_that_on_the_face_eV": {"rev-vdW-DF2": 1.0, "RPBE": 0.92, "BEEF-vdW": 0.95, "r²SCAN+rVV10": 1.0, "range": "0.08 eV, 8% of their mean size", "signs": "agree"}, "in_rev-vdW-DF2": {"depth_Å": 0.44, "height_over_the_clean_face's_outermost_atoms_Å": -0.71, "nearest_neighbours_Å": {"Mo": [1.83, 1.83, 1.84, 1.84], "H": [1.9]}, "nearest_other_guest_Å": 1.9, "bader_charge_e": -0.47, "largest_move_of_a_film_atom_Å": 0.38, "strain_energy_of_the_film_without_its_guests_on_the_structures_mesh_eV": 1.17, "wavenumbers_cm-1": "1156 1418 1536", "it_and_its_neighbours_Å": "H 0.00 0.00 -0.71; Mo 1.19 -1.17 -1.47; Mo -1.20 1.16 -1.46; Mo 1.09 1.21 0.15; Mo -1.10 -1.21 0.13; H 0.00 -0.01 1.19; H 2.24 -2.19 1.11; H 2.31 -4.42 1.11; H -0.04 2.28 1.16; H 0.01 -2.30 1.14; H -2.23 -2.26 1.18; H 4.42 0.00 1.17; H 2.26 2.22 1.18; H 4.42 -2.34 1.13; H -4.32 2.39 1.16; H -2.30 4.35 1.12"}}, "deep": {"energy_over_that_on_the_face_eV": {"rev-vdW-DF2": 1.14, "RPBE": 1.06, "BEEF-vdW": 1.1, "r²SCAN+rVV10": 1.14, "range": "0.08 eV, 7% of their mean size", "signs": "agree"}, "in_rev-vdW-DF2": {"depth_Å": 4.22, "height_over_the_clean_face's_outermost_atoms_Å": -4.6, "nearest_neighbours_Å": {"Mo": [1.83, 1.83, 1.85, 1.85]}, "nearest_other_guest_Å": 5.78, "bader_charge_e": -0.48, "largest_move_of_a_film_atom_Å": 0.35, "strain_energy_of_the_film_without_its_guests_on_the_structures_mesh_eV": 1.0, "wavenumbers_cm-1": "1035 1421 1571", "it_and_its_neighbours_Å": "H 0.00 0.00 -4.60; Mo 0.54 -0.54 -6.26; Mo 0.56 -0.55 -2.94; Mo -1.77 -0.53 -4.58; Mo 0.54 1.77 -4.57; H -2.80 0.63 1.14; H -2.77 -1.61 1.13; H 3.80 -3.84 1.15; H 3.88 0.56 1.13; H 1.65 0.61 1.13; H -0.62 2.83 1.14; H -2.82 -3.89 1.12; H 3.86 2.81 1.13; H -0.61 0.52 1.13; H -0.50 -3.71 1.17; H 1.60 -1.70 1.14"}}}, "barriers": {"rates": "By transition-state theory for one atom, at kT/h over the highest in free energy of the top and the two states, with no tunnelling or count of equivalent paths. Only that atom vibrates, harmonically and as in rev-vdW-DF2, with modes under 50 cm⁻¹ raised to that. At a top it has the two modes across its own motion.", "°C": [200, 300, 400], "from the face to the shallow state": {"route": "PET-MAD's route has 2 saddles, of which DFT tried the highest 2.", "inward": {"barrier_eV": {"rev-vdW-DF2": 1.15, "RPBE": 1.08, "BEEF-vdW": 1.12, "r²SCAN+rVV10": 1.17, "range": "0.09 eV, 8% of their mean size"}, "rev-vdW-DF2_zero_point_change_to_the_top_eV": 0.04, "rev-vdW-DF2_prefactor_at_300_°C_per_s": "8.2e+12", "log10_rate_constant_per_s": {"rev-vdW-DF2": [0.2, 2.4, 4.0], "RPBE": [1.0, 3.1, 4.6], "BEEF-vdW": [0.6, 2.8, 4.3], "r²SCAN+rVV10": [0.0, 2.3, 3.9], "range": [1.0, 0.8, 0.7]}}, "outward": {"barrier_eV": {"rev-vdW-DF2": 0.16, "RPBE": 0.16, "BEEF-vdW": 0.16, "r²SCAN+rVV10": 0.17, "range": "0.01 eV, 6% of their mean size"}, "rev-vdW-DF2_zero_point_change_to_the_top_eV": -0.04, "rev-vdW-DF2_prefactor_at_300_°C_per_s": "1.1e+13", "log10_rate_constant_per_s": {"rev-vdW-DF2": [11.7, 12.0, 12.2], "RPBE": [11.6, 11.9, 12.1], "BEEF-vdW": [11.6, 11.9, 12.1], "r²SCAN+rVV10": [11.5, 11.8, 12.1], "range": [0.2, 0.2, 0.1]}}, "top_in_rev-vdW-DF2": {"depth_Å": -0.08, "height_over_the_clean_face's_outermost_atoms_Å": -0.32, "nearest_neighbours_Å": {"H": [1.67], "Mo": [1.76, 1.77, 1.8]}, "nearest_other_guest_Å": 1.67, "bader_charge_e": -0.42, "largest_move_of_a_film_atom_Å": 0.4, "strain_energy_of_the_film_without_its_guests_on_the_structures_mesh_eV": 1.21, "wavenumbers_cm-1": "1680 1853", "it_and_its_neighbours_Å": "H 0.00 0.00 -0.32; H -0.50 0.43 1.22; Mo 0.89 -0.93 -1.52; Mo 0.74 1.53 0.18; Mo -1.47 -0.95 0.12; H 1.92 -1.93 1.10; H 2.03 -4.15 1.09; H -0.30 2.63 1.22; H -0.29 -2.02 1.10; H -2.59 -1.98 1.19; H 4.14 0.23 1.15; H 1.96 2.51 1.19; H 4.10 -2.11 1.12; H 4.30 2.64 1.15; H -2.58 -4.30 1.12"}, "minima_on_its_two_sides_in_rev-vdW-DF2": {"outer": {"is": "on the face", "depth_Å": -1.28, "eV_against_the_top_on_the_structures_mesh": -1.13}, "inner": {"is": "shallow", "depth_Å": 0.44, "eV_against_the_top_on_the_structures_mesh": -0.17}}}, "from the shallow state to the deep state": "Unknown, which doesn't show that it's high. The search with the potential found no route."}, "run_times": ["rev-vdW-DF2 single points on a crystal at several volumes in VASP (1 atoms): 353 s on 16 vCPUs (AMD EPYC).", "RPBE single points on a crystal at several volumes in VASP (1 atoms): 25 s on 16 vCPUs (AMD EPYC).", "BEEF-vdW single points on a crystal at several volumes in VASP (1 atoms): 420 s on 16 vCPUs (AMD EPYC).", "r²SCAN+rVV10 single points on a crystal at several volumes in VASP (1 atoms): 94 s on 16 vCPUs (AMD EPYC).", "a search with the learned potential PET-MAD, 8 runs (56 to 68 atoms): 18 to 1,406 s each on 16 vCPUs (AMD EPYC, Intel Xeon).", "rev-vdW-DF2 relaxation of a slab in VASP, with the learned potential PET-MAD choosing the steps, 20 runs (56 to 68 atoms): 930 to 4,403 s each on 16 vCPUs (AMD EPYC, Intel Xeon).", "rev-vdW-DF2 single point on a slab in VASP, with Bader's charges by critic2, 9 runs (56 to 68 atoms): 673 to 2,136 s each on 16 vCPUs (AMD EPYC, Intel Xeon).", "RPBE, BEEF-vdW and r²SCAN+rVV10 single points on a slab in VASP, 5 runs (56 to 68 atoms): 2,563 to 5,161 s each on 16 vCPUs (AMD EPYC, Intel Xeon).", "rev-vdW-DF2 test for spin in VASP (56 atoms): 5,127 s on 16 vCPUs (AMD EPYC).", "rev-vdW-DF2 test for spin, force constants of a guest, and single point without it in VASP, 4 runs (68 atoms): 4,455 to 13,583 s each on 16 vCPUs (AMD EPYC).", "rev-vdW-DF2 search for a saddle in VASP, with the learned potential PET-MAD choosing the steps, 2 runs (68 atoms): 2,615 to 3,080 s each on 16 vCPUs (AMD EPYC).", "rev-vdW-DF2 band between two minima in VASP, with the learned potential PET-MAD choosing the steps (68 atoms): 2,055 s on 32 vCPUs (Intel Xeon).", "rev-vdW-DF2 relaxations from a saddle's two sides in VASP, with the learned potential PET-MAD choosing the steps (68 atoms): 3,939 s on 16 vCPUs (AMD EPYC).", "rev-vdW-DF2 relaxation of a molecule, and its single points in four functionals, in VASP (2 atoms): 132 s on 16 vCPUs (AMD EPYC)."]}